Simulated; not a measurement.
{"formula": "V2C", "space_group": "Pbcn", "property": "sound speeds, the Debye temperature, and rough estimates of the thermal conductivity", "method": {"name": "Christoffel's equation for sound, starting from the crystal as relaxed in vdW-DF2", "program": "VASP 6.6.1", "run_in": "vdW-DF2", "by_quantity": ["Debye temperature, longitudinal speed of sound, transverse speed of sound: vdW-DF2, from the elastic constants"], "in_general": "The elastic constants, from strained cells in the ground state's own method, give the speeds and the Debye temperature. Cahill's model gives the conductivity of a glass, and Slack's formula a rough one for the crystal, with no scattering calculated and the anharmonicity guessed from Poisson's ratio. In our test on 51 measured crystals, with r²SCAN's elastic constants, Slack's was typically off by a factor of 2.6, either way. The ground state's own program gives the stresses. Our own scripts fit the elastic constants to them, and apply the published formulas."}, "values": {"longitudinal_sound_speed_of_a_polycrystal_in_km/s": 7.99, "shear_sound_speed_of_a_polycrystal_in_km/s": 4.3, "Debye_mean_of_the_sound_speeds_in_km/s": 4.79, "highest_sound_speed_in_any_direction_in_km/s": 8.18, "lowest_sound_speed_in_any_direction_in_km/s": 3.89, "acoustic_impedance_of_a_polycrystal_in_MRayl": 43.9, "Debye_temperature_from_the_elastic_constants_in_K": 633, "least_lattice_thermal_conductivity_at_300_K_by_Cahill's_model_in_W/(m_K)": 1.37, "lattice_thermal_conductivity_at_300_K_by_Slack's_formula_in_W/(m_K)": null}, "structure": {"cell": {"a": 4.592, "b": 5.864, "c": 5.112}, "sites": [["V", "8d", 0.2421, 0.116, 0.0763], ["C", "4c", 0, 0.3737, 0.25]], "relaxed_in": "vdW-DF2", "starting_structure": "a measured one from the Crystallography Open Database"}, "notes_on_the_results": {"notes": ["Sound, from the elastic constants by VASP's vdW-DF2: in a polycrystal 7.99 km/s lengthwise and 4.30 in shear, from a bulk modulus of 216 GPa, a shear modulus of 101 GPa and a density of 5.50 g/cm³. Its acoustic impedance is 43.9 MRayl.", "The three waves' speeds in km/s are 8.07, 4.51 and 4.36 along a; 7.72, 4.51 and 4.26 along b; 8.06, 4.36 and 4.26 along c. Over all directions they range from 3.89 to 8.18.", "Debye temperature: 633 K, from a mean speed of 4.79 km/s, which is over the single crystal's directions and weights the slowest waves most.", "Cahill's model gives 1.37 W/(m K) at 300 K for the conductivity that its lattice would have as a glass, which is roughly the least that it could have.", "In vdW-DF2 it is a metal, whose electrons carry and scatter heat, so Slack's estimate is left out."]}, "run_times": {"this_calculation": ["The learned potential PET-OMat, finite-difference Hessian to precondition DFT's relaxation, 6 runs (12 atoms): 28 to 31 s each on 4 vCPUs (AMD EPYC), summing to 2.9 min.", "VASP, vdW-DF2 relaxation in a fixed cell for the elastic constants, 6 runs (12 atoms, 1,430 k-points): from 29 min (3 steps) to 57 min (4 steps) on 16 vCPUs, summing to 3.9 h.", "Together these used 62 vCPU-hours."]}}